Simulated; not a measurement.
{"formula": "BiSb3Te6", "space_group": "R-3m", "property": "vacancy", "of": {"defect": "Sb vacancy", "charge": 0}, "method": {"name": "r²SCAN+rVV10 supercell, relaxed in a fixed cell", "program": "dft", "known_error": "In 25 pure metals the vacancy's energy was 0.3 eV from the measured one on average and up to 1.1 eV off, and five vacancies other than O's in compounds with a gap were 0.2 to 1.1 eV too low; no alloy or metallic compound was checked, and of magnetic compounds only two oxides, whose O vacancies were 0.3 and 0.9 eV too high."}, "notes": ["It is in a supercell of 60 atoms that repeats every 11.5 Å.", "In the compound the chemical potential of Sb is at most its element's, and wherever it is lower, the vacancy costs less by as much.", "This functional tends to spread holes that may really be localised, with a distortion and a deep level, and no starting structure was made to localise a single one.", "Only the neutral defect was calculated, though in a crystal with a gap a charged one may cost less.", "The values leave out spin–orbit coupling.", "The remaining notes are on the crystal's structure and ground state.", "The ground state's band edges weren't searched for again with spin–orbit coupling, so its gap with that may be too wide. The ground state's two gaps alone don't show whether spin–orbit coupling has inverted the bands.", "Without spin–orbit coupling, the gap in r²SCAN+rVV10 of a compound of Pb, Bi or Po can be far wider than the real one, as it is in PbTe and Bi₂Te₃.", "With spin–orbit coupling a gap in r²SCAN+rVV10 is usually too narrow, unless the bands are inverted, so it needn't be nearer the real one than the gap without."], "caution": "Some of these results are doubtful; see the notes after them.", "structure": {"cell": {"a": 8.628, "c": 31.106}, "sites": [["Bi", "6c", 0, 0, 0.3984], ["Sb", "18h", 0.1659, 0.8341, 0.9363], ["Te", "3a", 0, 0, 0], ["Te", "6c", 0, 0, 0.2162], ["Te", "9e", 0.5, 0, 0], ["Te", "18h", 0.1621, 0.8379, 0.1192]], "relaxed_in": "r²SCAN+rVV10", "starting_structure": "an ordered model of a disordered alloy, made by putting other elements into a structure from the Materials Project or the Crystallography Open Database and relaxing it with the learned potential PET-OMat"}, "values": {"formation_energy_with_its_atom_put_in_its_element_eV": 0.74, "the_same_with_no_atom_moved_eV": 1.28, "element_as": "rhombohedral Sb (space group R-3m)", "change_of_net_moment_muB": null}, "ground_state": {"method": "r²SCAN+rVV10", "program": "dft", "energy_above_hull_meV_per_atom": 0, "magnetic_order": "none"}, "notes_on_the_results": {"notes": ["Relaxing moves the nearest atoms: 6 Te by 0.01 Å inwards on average.", "It has no moment in this cell, where both spins share an odd number of electrons equally, though a lone vacancy would have at least one unpaired. The crystal's gap in r²SCAN+rVV10 is 0.37 eV, and the vacancy leaves 3.0 holes in the valence band or near it. Electrons or holes crowd the band of so small a cell, and an estimate of that, 0.92 eV, has been taken off the energy. Even so, the vacancy's energy can lie 0.5 eV from a lone one's.", "A learned potential (PET-OMat) gave DFT its first guess, and found no other low minimum by pushing the atoms around this vacancy. Four further starting structures for DFT had a new bond between two of the vacancy's anions. Those gave no clearly lower form."]}, "run_times": {"this_property": ["The learned potential PET-OMat, relaxations of a supercell with a vacancy (59 atoms, 1 defect position): 25 s on 16 vCPUs (Intel Xeon).", "r²SCAN+rVV10 relaxation in a fixed cell, 6 runs (6 k-points): from 57 s (59 atoms, 6 steps) to 2.0 min (59 atoms, 8 steps) on 16 vCPUs (AMD EPYC), summing to 8.5 min.", "r²SCAN+rVV10 single point, 13 runs: from 16 s (20 atoms, 72 k-points) to 1.8 min (59 atoms, 24 k-points) on 16 vCPUs (AMD EPYC), summing to 16 min.", "r²SCAN+rVV10 single point (20 atoms, 18 k-points): 21 s on 4 vCPUs (AMD EPYC).", "Together these used 6.6 vCPU-hours.", "Its runs, timed or not, include those on the perfect crystal, but not any shared ones behind its element's energy."]}}